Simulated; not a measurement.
{"formula": "La2RhCu", "space_group": "P2_1/m", "property": "orbital make-up of the electronic states", "method": {"name": "r²SCAN, with Löwdin's projections of the states", "program": "our DFT code", "known_error": "In our tests on 61 crystals, our DFT code and VASP agreed within 0.05 eV on a centre and 1 point on a share nine times in ten, but another choice of orbitals often changes a share by 10 to 60% of itself, and typically moves a centre by 0.1 eV, or by 0.3 for an early metal's d and 0.7 for a metal's p."}, "notes": ["Our DFT code projects the states on free atoms' orbitals, made orthogonal by Löwdin's method, and our own script averages over energy, so counts and shares are approximate.", "A shell's centre is the mean energy of the middle 80% of its filled states, over all its element's atoms, and its marks are the means around their 10% and 90% points. Its count includes its share of the bonds, so a formally empty shell has one too.", "Energies are from the Fermi level, and states are counted down to −12 eV, or −17 for La 5d. A shell may have gaps between its marks, so its centre is a mean and needn't be a level. Weight in a distant band can pull a mark far out, and the centre too.", "Densities of states are of both spins, and are converged to about 5%, except beside narrow peaks and in dips. Those at the Fermi level are averaged over about 0.1 eV, so beside a steep edge they take in its tail.", "The rest of the states lies in shells that aren't named, such as most elements' outer s, or in no orbital, as between the atoms. Most metals' empty p shells aren't projected on, so their neighbours' counts and shares take in part of that weight.", "The d shell of La is wide enough to take in part of the neighbours' states, so its weight in the filled states and at the Fermi level can be too high.", "The f shell of La is empty in the free atom, so its count is mixed in from other states, and its weight in the filled states and at the Fermi level depends much on the projection."], "values": {"filled_shells": {"La 5d": {"electrons_per_atom": 2.2, "centre_eV": -2.05, "lower_mark_eV": -3.9, "upper_mark_eV": -0.2}, "La 4f": {"electrons_per_atom": 0.2, "centre_eV": -1.91, "lower_mark_eV": -3.5, "upper_mark_eV": -0.2}, "Rh 4d": {"electrons_per_atom": 8.4, "centre_eV": -2.37, "lower_mark_eV": -3.5, "upper_mark_eV": -1.7}, "Cu 3d": {"electrons_per_atom": 9.7, "centre_eV": -3.3, "lower_mark_eV": -3.6, "upper_mark_eV": -2.4}}, "states_at_the_fermi_level_per_eV_per_atom": 0.74, "mean_states_per_eV_per_atom_in_ranges_from_the_fermi_level": {"−1.5 to 0 eV": 0.52, "−0.3 to 0 eV": 0.73, "0 to 0.3 eV": 0.84, "0 to 1.5 eV": 1.04}, "shares_at_the_fermi_level_percent": {"La 5d": 63, "Rh 4d": 7, "La 4f": 6, "Cu 3d": 2, "the rest": 22}, "states_at_the_fermi_level_per_eV_per_atom_of_its_element": {"La 5d": 0.94, "La 4f": 0.083, "Rh 4d": 0.22, "Cu 3d": 0.063}}, "structure": {"cell": {"a": 5.883, "b": 4.453, "c": 7.945, "beta": 110.63}, "sites": [["La", "2e", 0.2236, 0.25, 0.4376], ["La", "2e", 0.2321, 0.25, 0.9288], ["Rh", "2e", 0.6693, 0.25, 0.2865], ["Cu", "2e", 0.6466, 0.25, 0.787]], "relaxed_in": "r²SCAN", "starting_structure": "a calculated one from the Alexandria database"}, "ground_state": {"method": "r²SCAN", "program": "our DFT code", "energy_above_hull_meV_per_atom": 16, "magnetic_order": "none"}, "notes_on_the_results": {"notes": ["Within 1.5 eV of the Fermi level the density of states, per eV and atom and averaged over about 0.1 eV, is highest (1.44) at the upper end of that range. Within 1.5 eV of the Fermi level it is lowest (0.14) at −0.95 eV."]}, "run_times": {"this_property": ["Our DFT code, r²SCAN single point with density of states (8 atoms, 280 k-points, 1,620-point k-mesh for the density of states): 34 s on 16 vCPUs (AMD EPYC)."]}}